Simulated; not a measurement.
{"formula": "FeRuSi2", "space_group": "Pmma", "property": "orbital make-up of the electronic states", "method": {"name": "r²SCAN, with Löwdin's projections of the states", "program": "our DFT code", "known_error": "In our tests on 61 crystals, our DFT code and VASP agreed within 0.05 eV on a centre and 1 point on a share nine times in ten, but another choice of orbitals often changes a share by 10 to 60% of itself, and typically moves a centre by 0.1 eV, or by 0.3 for an early metal's d and 0.7 for a metal's p."}, "notes": ["Our DFT code projects the states on free atoms' orbitals, made orthogonal by Löwdin's method, and our own script averages over energy, so counts and shares are approximate.", "A shell's centre is the mean energy of the middle 80% of its filled states, over all its element's atoms, and its marks are the means around their 10% and 90% points. Its count includes its share of the bonds, so a formally empty shell has one too.", "Energies are from the Fermi level, and states are counted down to −12 eV, or −17 for Si 3p. A shell may have gaps between its marks, so its centre is a mean and needn't be a level. Weight in a distant band can pull a mark far out, and the centre too.", "Densities of states are of both spins, and are converged to about 5%, except beside narrow peaks and in dips. Those at the Fermi level are averaged over about 0.1 eV, so beside a steep edge they take in its tail.", "The rest of the states lies in shells that aren't named, such as most elements' outer s, or in no orbital, as between the atoms. Most metals' empty p shells aren't projected on, so their neighbours' counts and shares take in part of that weight.", "The remaining notes are on the crystal's structure and ground state.", "r²SCAN puts the magnetic metals Cr, Fe and Co too low in energy beside many of their compounds, so one that has been made can seem unstable, most of all where that element is among its competing phases."], "structure": {"cell": {"a": 4.009, "b": 2.84, "c": 7.973}, "sites": [["Fe", "2e", 0.25, 0, 0.1192], ["Ru", "2e", 0.25, 0, 0.6309], ["Si", "2f", 0.25, 0.5, 0.3619], ["Si", "2f", 0.25, 0.5, 0.8857]], "relaxed_in": "r²SCAN", "starting_structure": "a calculated one from the Alexandria database"}, "values": {"filled_shells": {"Fe 3d": {"electrons_per_atom": 7.2, "centre_eV": -2.53, "lower_mark_eV": -5.5, "upper_mark_eV": -1.3}, "Ru 4d": {"electrons_per_atom": 7.6, "centre_eV": -3.91, "lower_mark_eV": -7.7, "upper_mark_eV": -1.7}, "Si 3p": {"electrons_per_atom": 2.6, "centre_eV": -5.93, "lower_mark_eV": -10.1, "upper_mark_eV": -2.3}}, "states_at_the_fermi_level_per_eV_per_atom": 0.12, "mean_states_per_eV_per_atom_in_ranges_from_the_fermi_level": {"−1.5 to 0 eV": 0.36, "−0.3 to 0 eV": 0.1, "0 to 0.3 eV": 0.32, "0 to 1.5 eV": 0.6}, "shares_at_the_fermi_level_percent": {"Fe 3d": 48, "Ru 4d": 15, "Si 3p": 13, "the rest": 24}, "states_at_the_fermi_level_per_eV_per_atom_of_its_element": {"Fe 3d": 0.22, "Ru 4d": 0.069, "Si 3p": 0.03}}, "ground_state": {"method": "r²SCAN", "program": "our DFT code", "energy_above_hull_meV_per_atom": 62, "magnetic_order": "none"}, "notes_on_the_results": {"notes": ["Within 1.5 eV of the Fermi level the density of states, per eV and atom and averaged over about 0.1 eV, is highest (0.93) at +0.60 eV. It stays above half of that from +0.23 to +1.43 eV. Within 1.5 eV of the Fermi level it is lowest (0.093) at −0.10 eV."]}, "run_times": {"this_property": ["Our DFT code, r²SCAN single point with density of states (8 atoms, 540 k-points, 3,312-point k-mesh for the density of states): 14 s on 16 vCPUs (Intel Xeon)."]}}